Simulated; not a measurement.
{"formula": "La4PtZn3", "space_group": "P4/mmm", "property": "plasma frequency and Fermi velocity", "method": {"name": "r²SCAN", "program": "The DFT code and BoltzTraP2 26.3.1", "known_error": "In our tests on 28 metals, its plasma frequencies missed the measured ones by 13% in the median and were mostly too high, most of all in the magnets Fe and FeSn, at 1.7 and 2.6 times the measured."}, "notes": ["BoltzTraP2 interpolated the bands from 637 irreducible k-points. The sums over the Fermi surface are at 300 K, without spin–orbit coupling. The plasma frequency is Drude's, unscreened. All electrons are taken to have one mean free path λ, which isn't calculated. Correlations that make electrons heavier are left out."], "structure": {"cell": {"a": 3.742, "c": 14.839}, "sites": [["La", "2g", 0, 0, 0.1167], ["La", "2g", 0, 0, 0.3737], ["Pt", "1c", 0.5, 0.5, 0], ["Zn", "1d", 0.5, 0.5, 0.5], ["Zn", "2h", 0.5, 0.5, 0.2506]], "relaxed_in": "r²SCAN", "starting_structure": "a calculated one from the Alexandria database"}, "values": {"plasma_frequency_eV": 3.72, "rms_fermi_velocity_1e5_m_per_s": 3.93, "resistivity_times_mean_free_path_1e-16_ohm_m2": 15.7, "lowest_plasma_frequency_eV": 2.74, "highest_plasma_frequency_eV": 4.13, "resistivity_times_mean_free_path_along_best_axis_1e-16_ohm_m2": 13.1, "resistivity_times_mean_free_path_along_worst_axis_1e-16_ohm_m2": 26.2}, "ground_state": {"method": "r²SCAN", "program": "dft", "energy_above_hull_meV_per_atom": 42, "magnetic_order": "none"}, "notes_on_the_results": {"notes": ["The plasma frequency is 4.13 eV in the ab plane and 2.74 along c, with a root mean square of 3.72. On their own k-mesh, these sums have 0.89 states per eV and atom at the Fermi level.", "The resistivity times λ is 13.1 × 10⁻¹⁶ Ω m² in the ab plane and 26.2 along c, with a harmonic mean of 15.7."]}, "run_times": {"this_property": ["r²SCAN single point with band energies, 2 runs (8 atoms, 256 k-points): 21 s (bands at 56 k-points) and 24 s (bands at 110 k-points) on 4 vCPUs (AMD EPYC).", "r²SCAN single point with band energies, 5 runs (8 atoms, 256 k-points): from 12 s (bands at 266 k-points) to 19 s (bands at 637 k-points) on 16 vCPUs (AMD EPYC), summing to 75 s.", "BoltzTraP2, band interpolation and Boltzmann transport, 4 runs (8 atoms, 9 bands): from 6 s (56 irreducible k-points) to 9 s (637 irreducible k-points) on 4 vCPUs (AMD EPYC), summing to 30 s.", "Together these used 25 vCPU-minutes."]}}